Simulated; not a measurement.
{"step": "Rh(Me-amd)(CO)2* → Rh(Me-amd)(CO)* + CO*", "covered_by": "CO*, 12 in the cell, or 7.6 a nm²", "abbreviations": {"Me-amd": "N,N'-dimethylacetamidinate, C4H9N2"}, "face": "Rh(111)", "about": "Part of a network of reactions for the thermal atomic layer deposition of Rh on itself. The slab was cut from the crystal at rev-vdW-DF2's lattice (a = 3.811 Å), and is 6.6 Å thick, with its lowest 50% of atoms held. In rev-vdW-DF2's tests of this slab with Cl, CO and an adatom, a finer k-mesh than the energies' moved an energy of adsorption by up to 0.01 eV (0.6%), a wider cell (where the site was the same) by 0.04 eV (2.1%), and more held layers by 0.06 eV (3.0%), where the percentages are of those energies' mean size. The clean slab has no moment in rev-vdW-DF2, but r²SCAN+rVV10 has a magnetic state that is 3 meV an atom lower, which isn't used.", "method": "Plane-wave PAW DFT in our DFT code. rev-vdW-DF2 made the structures and vibrations, from starts that learned potentials proposed, and r²SCAN+rVV10, optB88-vdW and RPBE are single points on those structures. optB88-vdW is close kin to rev-vdW-DF2, so their agreement shows little. RPBE has no dispersion, so it binds large fragments too weakly, to the slab and to each other. A star marks what is adsorbed. Energies are electronic, with no zero-point energy unless they say so. PET-MAD ran with D3 dispersion. The slab is Rh100, with its lowest 50 atoms held, in a cell of 1.57 nm² by 25 Å, with a dipole correction. Its k-mesh is 2×2 shifted for structures and 3×3 for energies, which are extrapolated from a Gaussian smearing of 0.2 eV. Each energy had a search for lower electronic states. rev-vdW-DF2's also tested for a magnet, and the other methods have spin only where it found one. In a bond or a structure the slab's atoms are marked (s) and the layer's (l), and z is from the slab's highest atom under the layer alone. Atoms count as bonded within 1.22 times the sum of their covalent radii plus 0.1 Å, and hollows of different stacking aren't told apart. Wavenumbers are with the slab held still, so by the reduced mass the stretch of a bond to one of its atoms is too low, by up to about half where that atom is much the lighter. The layer is held still too, so the stretch of a heavy atom's bond to one of its light atoms can be several times too low. The layer's copies are spectators, and whatever the equation names is added to them. Every structure has that same count, which stay whole on the slab but are arranged anew, and its energy is taken against the layer alone, as its own search arranged it, which needn't be the lowest way. What is added can squeeze the spectators into the rest of a small cell, which can cost more than on a wide face at this coverage. Only a metal atom that is added, bare or in a complex, may bond to spectators, and not if one of its ligands is their like. Any other bond to one counts as another species, and so as another step. Whether such a layer would form, or last at a process's temperature, isn't tested here. Each reactant and product is at its lowest found, in a cell of its own with the whole layer. But Rh(Me-amd)(CO)2* was sought by landing the free molecule, so a lower form may lie behind a barrier. A path may pass through such a form, and the values still count from the given one.", "the_layer_alone_in_rev-vdW-DF2": {"copies_by_their_bonds": {"C to 3 Rh": 9, "C to 1 Rh": 3}}, "search": "The learned potential PET-MAD began 18 scans and 40 guesses with the bonds half made, tried tops in 80 further arrangements of the spectators, and refined the lowest. DFT tried 1 of its lowest paths, and a lower one may exist. Moves between sites, of the spectators too, are taken to be faster than the step.", "known_errors": ["Against 15 barriers of small molecules on Ru, Rh, Ir and NiAl, derived from measurements (three are those of functionals that match molecular beams, one of them RPBE), the mean absolute error was 0.41 eV (46% of the mean size) in rev-vdW-DF2, 0.50 (55%) in r²SCAN+rVV10, 0.35 (39%) in optB88-vdW and 0.16 (18%) in RPBE. On average rev-vdW-DF2 put the 7 from the gas 0.56 eV (77%) too low, the 5 splittings on the surface 0.29 eV (31%) too low and the 3 recombinations 0.28 eV (22%) too high. In rev-vdW-DF2, 29 differences between them of over 0.2 eV (0.87 on average) were 58% off, and 86% had the right sign. So rev-vdW-DF2 missed our pass mark (0.2 eV and 25%, with differences under 50% off and 85% right in sign). RPBE met it. Trends between faces are barely tested. No measured case had a halogen, a precursor or a large ligand, or was on Mo or a silicide.", "In all 26 whole reactions that were checked against tabulated enthalpies (of metal halides, carbonyls and RuO₄), all four methods put the way from the gaseous precursor to the film too far uphill, by a mean 1.6 to 1.9 eV a molecule (47% to 57% of the mean size). Their spread doesn't show this error, and how it's shared among the steps is unknown.", "That check is of clean faces. Among spectators only two values were checked, water's binding among O on Ru and CO's barrier to burning among O on Rh (with 0.44 of a layer, against the measured 0.5), and the mean absolute error was 0.18 eV (20% of the mean size) in rev-vdW-DF2, 0.33 (37%) in r²SCAN+rVV10, 0.18 (21%) in optB88-vdW and 0.27 (30%) in RPBE. These are too few for a pass.", "A lower arrangement may exist. A fragment that is no step's reactant has seldom had such a start.", "Of 161 random states and tops on covered faces, a search twice as long from another seed found one lower by over 0.1 eV for 29 (18%), by 1.12 eV at most, and only a higher one for 25. It found one for 1 of the 2 that had none.", "In 14 random cases with no spin in the narrower cells, VASP's r²SCAN+rVV10 gave the saddles' heights over their two ends within 0.008 eV of this program's on average (1.0% of their mean size), and 0.04 eV at worst."], "outcome": "The top is a saddle that was converged on DFT's forces, with a negative curvature along its mode. DFT relaxations from its two sides gave the structures before and after it. Those could stop at 0.05 eV/Å, so either may be a shelf and no true minimum.", "top_above_the_reactants_eV": {"covered": {"rev-vdW-DF2": 0.13, "r²SCAN+rVV10": 0.22, "optB88-vdW": -0.03, "RPBE": -0.33, "range": "0.55 eV, 310% of their mean size (0.25 eV without RPBE)"}}, "top_above_the_free_molecule_eV": {"covered": {"rev-vdW-DF2": -2.5, "r²SCAN+rVV10": -3.3, "optB88-vdW": -2.63, "RPBE": 1.14, "range": "4.44 eV, 186% of their mean size (0.80 eV without RPBE)", "signs": "differ, but only by RPBE's"}, "clean": {"rev-vdW-DF2": -3.36, "r²SCAN+rVV10": -3.95, "optB88-vdW": -3.3, "RPBE": -0.58}}, "rise_of_the_top_from_the_clean_face_eV": {"rev-vdW-DF2": 0.86, "r²SCAN+rVV10": 0.65, "optB88-vdW": 0.67, "RPBE": 1.72, "range": "1.07 eV, 110% of their mean size (0.21 eV without RPBE)", "signs": "agree"}, "rates": {"about": "By transition-state theory, at kT/h over the highest in free energy of the top and the two sides, with no tunnelling, diffusion or count of equivalent paths. Where two fragments meet, a constant is per site, and is to be multiplied by both coverages. The adsorbate's atoms vibrate harmonically on a rigid slab, with imaginary modes and those under 50 cm⁻¹ raised to that, which understates the entropy of what is loosely bound. They leave out the layer's own vibrations and the entropy of its arrangements. The products apart have no energy here, so no rise to them is counted.", "°C": [200, 300, 400], "forward": {"rev-vdW-DF2_zero_point_change_to_the_top_eV": -0.02, "rev-vdW-DF2_prefactor_over_the_top_at_300_°C_per_s": "3.9e+13", "log10_rate_constant_per_s": {"rev-vdW-DF2": [12.3, 12.6, 12.8], "r²SCAN+rVV10": [11.3, 11.8, 12.1], "optB88-vdW": [13.0, 13.1, 13.1], "RPBE": [13.0, 13.1, 13.1], "range": [1.7, 1.3, 1.0], "range_without_RPBE": [1.7, 1.3, 1.0]}}, "from_the_gas": {"about": "Of an ideal gas that is trapped at every collision, and then either leaves or takes this step, on 15 sites a nm². It assumes a free way to where the path begins, which may be a ready hole in the layer, so the real chance may be orders of magnitude lower.", "collisions_per_site_and_s_at_10_Pa": [5200.0, 4700.0, 4300.0], "log10_chance_per_collision_if_the_way_in_is_free": {"rev-vdW-DF2": [0.0, 0.0, 0.0], "r²SCAN+rVV10": [0.0, 0.0, 0.0], "optB88-vdW": [0.0, 0.0, 0.0], "RPBE": [-25.9, -22.9, -20.8], "range": [25.9, 22.9, 20.8], "range_without_RPBE": [0.0, 0.0, 0.0]}}}, "in_rev-vdW-DF2": {"apart": {"Rh(Me-amd)(CO)2*": "Rh to 3 Rh; N to 1 Rh (×2); C to 3 Rh; C to 1 Rh"}, "along_the_path": {"before": {"eV_against_the_top_on_the_structures_mesh": -0.06, "parting_Rh1–C17_Å": 2.45, "bonded": "Rh to 3 Rh; N to 1 Rh (×2); C to 3 Rh"}, "top": {"eV_against_the_top_on_the_structures_mesh": 0.0, "parting_Rh1–C17_Å": 2.58, "bonded": "Rh to 3 Rh; N to 1 Rh (×2); C to 2 Rh"}, "after": {"eV_against_the_top_on_the_structures_mesh": -0.14, "parting_Rh1–C17_Å": 2.88, "bonded": "Rh to 4 Rh; N to 1 Rh (×2); C to 2 Rh"}}, "at_the_top": {"bonds_to_the_slab_Å": {"Rh1–Rh(s)": [2.6, 2.69, 3.06], "N6–Rh(s)": [2.06], "N12–Rh(s)": [2.11], "C17–Rh(s)": [1.98, 1.99]}, "own_bonds_Å": {"C2–N6": 1.47, "N6–C7": 1.32, "C7–C8": 1.5, "Rh1–N12": 2.07, "C7–N12": 1.42, "N12–C13": 1.48, "C17–O18": 1.2, "Rh1–C19": 1.88, "C19–O20": 1.15}, "bader_charge_e": 0.12, "bader_charges_e": {"Rh1": 0.5, "C2": 0.31, "N6": -1.04, "C7": 0.9, "C8": 0.02, "N12": -0.92, "C13": 0.29, "C17": 0.74, "O18": -1.06, "C19": 1.0, "O20": -1.07}, "work_function_eV": {"the_layer_alone": 6.87, "with_it": 5.87}, "wavenumbers_cm-1": "57i 54 60 83 92 100 113 137 144 155 219 224 233 242 262 279 309 329 372 392 397 427 441 443 462 474 512 550 599 781 935 988 1003 1064 1077 1081 1100 1118 1237 1352 1362 1382 1397 1403 1411 1432 1446 1448 1491 1670 2013 2936 2958 2982 3011 3020 3031 3057 3086 3101", "to_the_nearest_spectators_Å": ["H14–O(l) 2.12", "H16–O(l) 2.28", "H4–O(l) 2.55"], "structure_Å": "Rh1 0.00 0.00 2.10; C2 -3.68 1.93 2.81; H3 -4.69 1.66 3.16; H4 -3.78 2.80 2.14; H5 -3.05 2.24 3.66; N6 -3.07 0.83 2.05; C7 -2.52 -0.15 2.73; C8 -2.79 -0.36 4.19; H9 -1.87 -0.58 4.76; H10 -3.28 0.50 4.65; H11 -3.47 -1.23 4.29; N12 -1.74 -1.12 2.05; C13 -1.60 -2.41 2.76; H14 -2.57 -2.93 2.81; H15 -1.22 -2.29 3.78; H16 -0.88 -3.02 2.21; C17 1.35 2.12 1.48; O18 1.24 2.00 2.67; C19 0.84 -0.85 3.55; O20 1.38 -1.35 4.43; Rh(s) 0.68 -1.32 -0.15; Rh(s) -0.64 0.98 -0.22; Rh(s) 2.04 0.96 0.03; Rh(s) -3.28 0.99 0.00; Rh(s) -1.95 -1.33 -0.03; Rh(s) 0.72 3.31 0.02; O(l) -4.66 -2.83 2.47; O(l) 0.83 -4.48 2.57; O(l) -5.97 4.03 2.52"}}, "notes": ["Where a top lies below the reactants or the products, the barrier is only the rise to the higher of those.", "In RPBE the reactant lies above the free molecule at this structure, so barriers and rates from that state mean little there."], "doubts": ["The barrier to getting through the layer from the gas has no estimate here, and may be what limits this step."], "notes_on_the_results": {"doubts": ["Rh(Me-amd)(CO)2* on the clean face has a ligand that touches its Rh only by another atom than the usual C, which is 2.60 Å away."]}, "run_times": ["a search for a fragment's layers with the learned potential PET-MAD (162 atoms): 3,281 s on 16 vCPUs (AMD EPYC).", "anneals by molecular dynamics, and relaxations with a learned potential, and not DFT (124 atoms): 139 s on one shared H100.", "relaxations with a learned potential, and not DFT (124 atoms): 2 s on one shared H100.", "rev-vdW-DF2 relaxation of a slab in our DFT code, 4 runs (124 atoms): 182 to 451 s each on 16 vCPUs (AMD EPYC, Intel Xeon).", "rev-vdW-DF2 single point on a slab in our DFT code, with a search for lower electronic states, 2 runs (124 atoms): 210 to 1,522 s each on 16 vCPUs (Intel Xeon).", "a search for a fragment's poses with the learned potential PET-MAD (120 atoms): 2,304 s on 16 vCPUs (AMD EPYC).", "a search for a step's saddles with the learned potential PET-MAD, 2 runs (120 to 144 atoms): 1,430 to 4,650 s each on 16 vCPUs (AMD EPYC, Intel Xeon).", "a search for a fragment's poses among spectators with the learned potential PET-MAD (144 atoms): 1,912 s on 16 vCPUs (Intel Xeon).", "rev-vdW-DF2 search for a saddle and its ends in our DFT code, with the learned potential PET-MAD choosing the steps (144 atoms): 3,658 s on 16 vCPUs (AMD EPYC).", "r²SCAN+rVV10 single point on a slab in our DFT code, with a search for lower electronic states, 2 runs (124 to 144 atoms): 454 to 574 s each on 16 vCPUs (AMD EPYC).", "optB88-vdW single point on a slab in our DFT code, with a search for lower electronic states, 2 runs (124 to 144 atoms): 172 to 226 s each on 16 vCPUs (AMD EPYC, Intel Xeon).", "RPBE single point on a slab in our DFT code, with a search for lower electronic states, 2 runs (124 to 144 atoms): 93 to 101 s each on 16 vCPUs (AMD EPYC).", "a run of our DFT code that needed more memory (144 atoms): 1,270 s on 16 vCPUs (AMD EPYC).", "rev-vdW-DF2 single point on a slab in our DFT code, with a search for lower electronic states (144 atoms): 447 s on 32 vCPUs (AMD EPYC).", "rev-vdW-DF2 force constants of an adsorbate by finite differences in our DFT code, 4 runs (144 atoms): 1,136 to 3,311 s each on 16 vCPUs (AMD EPYC, Intel Xeon)."]}